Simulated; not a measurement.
{"material": "amorphous As₂₂Si₁₆Se₆₂", "nominal_atomic_percent": {"As": 22.0, "Se": 62.0, "Si": 16.0}, "how_its_cells_were_made": "A learned potential (a NEP) cooled 6 melts of about 100 atoms (starting temperature 1200 K) at 0.7 K/ps, under 0.3 GPa, and another, PET-MAD, annealed them. VASP, in r²SCAN+rVV10 without spin, then relaxed each glass's atoms and volume at 0 K. The melts were cooled under a load, which was chosen to bring six trial glasses near their measured densities. So fast a quench leaves more disorder than a real glass has, and the composition may really crystallise or unmix.", "cell": "Number 6 of 6. One cell's values scatter about the glass's.", "atoms_in_the_cell": {"As": 22, "Se": 62, "Si": 16}, "structure": {"method": "A learned potential's quench, last relaxed in r²SCAN+rVV10 by our DFT code.", "cubic_cell_side_angstrom": 14.791, "positions_angstrom": {"As": [[13.44, 13.17, 6.29], [11.52, 12.13, 13.66], [14.53, 14.45, 13.52], [5.12, 0.72, 11.24], [7.68, 0.7, 9.35], [9.84, 3.58, 5.14], [7.31, 0.64, 5.59], [9.81, 0.5, 2.51], [9.89, 13.4, 7.35], [9.23, 7.43, 3.47], [5.55, 8.53, 10.91], [12.72, 12.57, 1.07], [3.02, 2.28, 2.93], [2.76, 14.59, 2.98], [1.07, 10.38, 5.47], [8.21, 3.35, 0.86], [14.74, 3.36, 12.92], [14.7, 1.45, 1.71], [13.95, 6.66, 12.5], [1.97, 1.8, 12.67], [4.74, 7.57, 2.98], [2.61, 6.02, 0.86]], "Se": [[2.51, 8.03, 2.18], [3.17, 3.2, 8.34], [4.22, 0.87, 1.44], [3.7, 14.15, 8.39], [8.37, 5.34, 8.32], [9.62, 11.13, 8.17], [6.34, 3.53, 14.12], [0.8, 9.46, 7.67], [3.19, 10.36, 13.36], [13.03, 1.04, 0.02], [14.33, 3.77, 2.29], [6.46, 10.99, 4.13], [7.54, 13.36, 6.78], [9.79, 13.75, 14.3], [7.56, 4.25, 4.64], [3.65, 13.8, 12.1], [7.86, 2.79, 10.63], [13.8, 7.35, 5.07], [10.24, 6.5, 5.48], [14.47, 5.96, 8.27], [1.6, 3.02, 14.71], [0.92, 5.09, 11.67], [12.74, 5.21, 13.76], [12.99, 12.47, 8.59], [6.61, 7.6, 6.26], [12.43, 11.12, 5.45], [3.47, 10.27, 5.77], [9.46, 10.16, 0.41], [6.09, 8.63, 1.2], [11.04, 7.24, 1.87], [7.27, 2.15, 7.44], [1.2, 11.79, 10.37], [13.05, 10.26, 1.78], [9.37, 12.94, 3.09], [7.73, 8.65, 9.89], [4.89, 6.68, 9.48], [13.16, 0.72, 3.67], [4.43, 2.65, 4.89], [0.98, 12.75, 5.91], [9.74, 0.98, 4.98], [1.15, 1.31, 6.2], [10.03, 0.16, 9.19], [1.79, 5.02, 5.17], [6.56, 12.33, 0.52], [6.8, 0.07, 12.9], [9.64, 2.54, 13.88], [0.19, 12.67, 0.27], [4.69, 10.52, 9.84], [0.77, 0.53, 9.86], [0.45, 7.85, 14.34], [3.56, 11.36, 2.12], [12.79, 13.5, 12.17], [3.89, 6.68, 13.69], [7.59, 1.22, 1.96], [13.05, 3.63, 6.02], [4.69, 5.36, 2.08], [12.01, 8.61, 8.32], [4.23, 13.95, 4.8], [10.89, 3.73, 3.0], [3.95, 2.81, 11.78], [1.93, 8.25, 10.87], [9.84, 9.71, 4.05]], "Si": [[6.89, 7.07, 8.51], [2.39, 13.71, 10.21], [2.59, 3.1, 6.14], [12.91, 2.95, 3.83], [14.51, 5.4, 6.07], [8.12, 5.92, 6.15], [10.93, 9.52, 2.04], [13.94, 7.96, 7.28], [5.77, 10.73, 1.97], [11.8, 10.78, 7.64], [2.23, 1.11, 8.2], [2.33, 8.23, 13.14], [7.66, 2.16, 12.83], [4.3, 11.73, 4.24], [2.81, 10.35, 11.11], [8.8, 12.29, 0.96]]}}, "density": {"method": "The volume that VASP's r²SCAN+rVV10 gave after the learned potential's quench.", "known_error": "It was about 4% under the measured density in 32 chalcogenide glasses and films.", "g_per_cm3": 3.59}, "thermal_conductivity": {"method": "Calculated by the harmonic theory of Allen and Feldman, in r²SCAN+rVV10 without spin, by our plane-wave PAW DFT code. That relaxed the cell's atoms again at its volume, to 0.003 eV/Å, and found its force constants by perturbation theory, at 300 eV and Γ. They were interpolated to 4×4×4 wavevectors, with the long-ranged forces of the Born charges. A mode's diffusivity sums its couplings to the others by the heat flux, and we gave that sum's delta function a Gaussian's standard deviation of 0.44 meV, which is four spacings of the lower half of the modes. The modes have Bose–Einstein statistics, and the structure is frozen at every temperature. Anharmonicity, the long free paths of sound waves, any electrons' heat and a film's interfaces are left out.", "known_error": "It usually reads low, and it failed its check on changes. For about 35 chalcogenide glasses and films at room temperature, it gave a median of about 0.75 of the measured value, and 0.6 to 1.15 for eight in ten. Most bulk selenides read about 0.7, as did Ge₂Sb₂Te₅, the best-measured film, while one laboratory's films and two Te-rich glasses mostly read high. It followed the changes among bulk Ge–Ga–Se glasses, but among like tellurides it did worse than assuming none. Other temperatures are unchecked, and many such glasses soften or crystallise below 600 K.", "at_300_k_w_per_m_k": 0.129, "along_x_y_and_z_at_300_k_w_per_m_k": [0.118, 0.155, 0.114], "by_temperature_w_per_m_k": {"100 K": 0.113, "150 K": 0.121, "200 K": 0.125, "250 K": 0.128, "300 K": 0.129, "400 K": 0.131, "500 K": 0.132, "600 K": 0.132}}, "dielectric_response": {"method": "Perturbation theory in r²SCAN+rVV10 by our DFT code, on one shifted k-point, with the ions' part from the harmonic modes at Γ. One soft mode can dominate that part in a cell.", "known_error": "These weren't checked against measurements, and defect levels in a quenched cell's gap can inflate them. In 99 chalcogenide cells the electronic constant was a median 6% above that of a method in VASP, and the static one 9%.", "electronic_dielectric_constant": 5.49, "static_dielectric_constant": 8.4, "mean_born_charges_e": {"As": 1.57, "Se": -1.14, "Si": 2.27}}, "run_times": ["r²SCAN+rVV10 relaxation, perturbation theory with a field and Allen–Feldman sums in our DFT code (100 atoms): 1,137 s on 16 vCPUs (AMD EPYC)."]}